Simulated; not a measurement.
{"formula": "GdPdHg", "space_group": "P-62m", "property": "magnetic ground state among collinear orders", "method": {"name": "r²SCAN", "program": "dft", "known_error": "On compounds whose moments are Gd's in our tests, it told rightly whether a magnet has a net moment or is an antiferromagnet in 74 of 88, and gave a net moment to 14 of the 68 antiferromagnets. Its competing phases and elements may have used one too. Put on one zero, their energies agreed within 0.13 meV per atom in nine of ten, but about one magnetic run in fifty ended in another state."}, "notes": ["The moments are spins alone, and a site's is that within a sphere whose radius is about 0.4 of its atom's shortest bond.", "The values with spin–orbit coupling rest on a further run, with no atom moved and the spins started along c. All the others leave it out.", "The polarisation is averaged over about 0.1 eV.", "r²SCAN can choose the wrong magnetic order in a metal."], "caution": "Some of these results are doubtful; see the notes after them.", "values": {"magnetic_order": "ferromagnetic", "kind_of_order_is_decided_in_this_method": true, "net_moment_μB_per_formula_unit": 7.47, "magnetisation_T": 1.33, "site_moments_μB": {"Gd": 7.14}, "spin_polarisation_at_fermi_level_percent": 13, "with_spin_orbit": {"sizes_of_spin_moments_μB": {"Gd": 7.1}, "net_spin_moment_μB_per_formula_unit": 7.36}, "without_it_on_the_same_k_points": {"sizes_of_spin_moments_μB": {"Gd": 7.13}, "net_spin_moment_μB_per_formula_unit": 7.4}, "list_of_orders": [{"order": "parallel spins", "energy_meV_per_magnetic_atom": 0}, {"order": "spins opposed in all of the Gd–Gd pairs at 3.82 Å, 2/3 at 4.09 Å and none at 5.30 Å", "energy_meV_per_magnetic_atom": 8.3}, {"order": "spins opposed in none of the Gd–Gd pairs at 3.82 Å, 2/3 at 4.09 Å and 2/3 at 5.30 Å", "energy_meV_per_magnetic_atom": 8.8}, {"order": "spins opposed in all of the Gd–Gd pairs at 3.82 Å, 2/3 at 4.09 Å and 2/3 at 5.30 Å", "energy_meV_per_magnetic_atom": 9.0}]}, "structure": {"cell": {"a": 7.707, "c": 3.82}, "sites": [["Gd", "3f", 0.3971, 0, 0], ["Pd", "1a", 0, 0, 0], ["Pd", "2d", "1/3", "2/3", 0.5], ["Hg", "3g", 0.732, 0, 0.5]], "relaxed_in": "r²SCAN", "starting_structure": "a calculated one from the Open Quantum Materials Database"}, "ground_state": {"method": "r²SCAN", "program": "dft", "energy_above_hull_meV_per_atom": 0}, "notes_on_the_results": {"notes": ["By their coarse meshes of k-points, the list's energies can be several meV off.", "This is the lowest state found from eight collinear starts. The list's distances and energies, per Gd, are from rougher runs with fewer k-points, on the structure relaxed from parallel spins. With the full k-points, and relaxed only where that promised a gain, the best other state lies 10.5 meV per Gd higher. The list leaves out further states, from +11.0 up."]}}